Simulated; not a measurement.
{"material": "amorphous Si₀.₆Nb₀.₄O₂.₂ on 4H-SiC", "family": "amorphous insulators on GaN and silicon carbide", "design": {"channel": "4H-SiC", "host": "Si", "guest": "Nb", "share": 0.4, "nitrogen": 0}, "what": "one cell of amorphous Si₀.₆Nb₀.₄O₂.₂", "formula": "Nb14O77Si21", "method": "Quenched from the melt with the learned potential PET-MAD, which also gave the vibrations, and relaxed with its cell in r²SCAN (our DFT code). The gap with vibrations is from one snapshot, so its difference from the gap at rest is noisy. A gap is at Γ. It passes over one filled level for every 20 anions, and up to as many empty ones that are spread over fewer than ten atoms. The optical permittivity is from r²SCAN in VASP.", "check_against_measurements": {"summary": "Barriers for holes were compared with 18 photoemission values from three groups, mostly of simple oxides on GaN. A change of insulator within one group's values was 0.63 eV off, against 1.03 eV for predicting no change, but among the metal oxides alone it was hardly better than predicting no change. Barriers for electrons failed the same check (1.6 eV off, no better than no change), and oxynitrides, the interface's own dipole and the other properties are unchecked.", "properties": {"barrier for holes": {"bar": "missed, with an error in a change of 0.63 eV, where 0.5 was allowed and predicting no change gives 1.03", "least_change_taken_as_resolved": "0.65 eV"}}, "failed": {"barrier for electrons": "an error in a change of 1.63 eV, against a bar of 0.50 and 1.60 for predicting no change"}}, "known_limit": "Against 12 measured cases on GaN and SiC, ten of this method's conduction edges were within about 0.8 eV, as often high as low. MgO's was about 3 eV too low, and that of an oxide of Al and Ti 1.5 eV too high. So a change in the barrier for electrons between insulators was no better than predicting none.", "caveats": ["By our own rule, a cell is partly crystallised if its cations' strongest Bragg peak is over half a perfect crystal's. Glassy ones have 0.15 to 0.4 of it, and some lie between.", "The hybrid's gaps of these glasses can miss those of real films by about 2 eV either way. Silica's is 9.9 eV against a measured 8.9 (Afanas'ev and Stesmans, 2000), and MgO's barriers on GaN are 2.3 eV for holes and 0.1 for electrons, against a measured 1.2 and 2.8 (Supardan and colleagues, 2019)."], "quench_ps": 13.8, "partly_crystallised": false, "density_g_cm3": 2.66, "optical_permittivity_zz": 2.748, "gap_ev": {"r2scan": 4.081, "hse06": 5.186, "dielectric_dependent_pbe0": 7.061, "dielectric_dependent_pbe0_with_vibrations": 6.587}, "cations": {"Nb": {"anions_around": 5.0, "median_bond_angstrom": 1.931}, "Si": {"anions_around": 4.0, "median_bond_angstrom": 1.62}}, "largest_force_left_ev_angstrom": 0.02, "structure_from_learned_potential": {"lattice_angstrom": [[12.48, 0.0, 0.0], [0.0, 12.48, 0.0], [0.0, 0.0, 12.48]], "sites_fractional": [["O", 0.3941, 0.9496, 0.3834], ["O", 0.9284, 0.7874, 0.5413], ["O", 0.8832, 0.2816, 0.2193], ["O", 0.4878, 0.3701, 0.6434], ["Si", 0.5295, 0.1753, 0.9418], ["Si", 0.7034, 0.8529, 0.4352], ["Nb", 0.0225, 0.8483, 0.6636], ["Si", 0.7843, 0.195, 0.2224], ["O", 0.8285, 0.5723, 0.0882], ["O", 0.1035, 0.8711, 0.0117], ["O", 0.1311, 0.2274, 0.5735], ["Si", 0.4673, 0.2754, 0.559], ["O", 0.5474, 0.0874, 0.3576], ["O", 0.7561, 0.5648, 0.8919], ["O", 0.6918, 0.6188, 0.6965], ["Si", 0.0089, 0.2167, 0.6204], ["Nb", 0.5853, 0.6632, 0.5969], ["O", 0.0815, 0.7096, 0.6681], ["O", 0.3089, 0.9821, 0.0161], ["Nb", 0.2893, 0.2345, 0.2078], ["O", 0.3898, 0.4505, 0.8206], ["Nb", 0.7837, 0.1021, 0.9581], ["O", 0.8062, 0.4393, 0.7357], ["Si", 0.4136, 0.3328, 0.07], ["O", 0.8986, 0.1868, 0.9227], ["O", 0.9687, 0.978, 0.4031], ["Si", 0.3832, 0.7459, 0.9206], ["O", 0.7649, 0.1557, 0.1014], ["O", 0.424, 0.9869, 0.7167], ["O", 0.8322, 0.0974, 0.296], ["O", 0.4536, 0.1627, 0.8364], ["O", 0.9037, 0.7499, 0.9996], ["O", 0.0168, 0.1639, 0.7391], ["Si", 0.6203, 0.1913, 0.3886], ["O", 0.1105, 0.5288, 0.7688], ["O", 0.5014, 0.0951, 0.0378], ["O", 0.0961, 0.3325, 0.8392], ["O", 0.6831, 0.7581, 0.5185], ["O", 0.7923, 0.4429, 0.5286], ["Si", 0.5096, 0.9677, 0.3235], ["Si", 0.1027, 0.4568, 0.8756], ["Si", 0.486, 0.4637, 0.7325], ["O", 0.0538, 0.2625, 0.0379], ["O", 0.834, 0.967, 0.018], ["O", 0.4279, 0.7947, 0.0322], ["O", 0.3898, 0.4533, 0.0371], ["O", 0.597, 0.5675, 0.4791], ["O", 0.7969, 0.8165, 0.3515], ["Si", 0.3352, 0.5, 0.9281], ["O", 0.88, 0.5987, 0.4144], ["Si", 0.4162, 0.1165, 0.7209], ["Si", 0.7126, 0.5184, 0.7783], ["O", 0.5026, 0.7872, 0.6302], ["O", 0.8836, 0.8841, 0.7168], ["O", 0.7322, 0.7994, 0.0983], ["O", 0.1595, 0.2881, 0.2497], ["O", 0.9516, 0.3317, 0.625], ["Si", 0.2894, 0.0236, 0.3821], ["Nb", 0.0224, 0.3233, 0.1702], ["O", 0.6613, 0.9002, 0.7165], ["O", 0.1797, 0.9625, 0.3578], ["Si", 0.7743, 0.9099, 0.7801], ["O", 0.7074, 0.6327, 0.2848], ["Nb", 0.8895, 0.6045, 0.9488], ["O", 0.5222, 0.9365, 0.9049], ["O", 0.7585, 0.9568, 0.4944], ["O", 0.9359, 0.14, 0.5442], ["Si", 0.0205, 0.6049, 0.7149], ["O", 0.099, 0.921, 0.554], ["O", 0.4131, 0.3233, 0.2042], ["O", 0.1375, 0.0862, 0.9141], ["Si", 0.0793, 0.9133, 0.4231], ["Nb", 0.5184, 0.8754, 0.7601], ["O", 0.3068, 0.2481, 0.0591], ["O", 0.2871, 0.8209, 0.8752], ["Nb", 0.182, 0.9279, 0.9168], ["O", 0.5416, 0.2753, 0.4522], ["O", 0.4898, 0.9495, 0.1959], ["O", 0.3387, 0.2798, 0.5285], ["Si", 0.8759, 0.4369, 0.6246], ["Nb", 0.8461, 0.0682, 0.4443], ["O", 0.0277, 0.459, 0.1643], ["Nb", 0.7971, 0.686, 0.183], ["Nb", 0.9231, 0.7382, 0.4012], ["Nb", 0.4478, 0.9486, 0.0458], ["O", 0.2716, 0.0905, 0.4899], ["O", 0.2117, 0.4663, 0.9421], ["O", 0.9988, 0.4969, 0.9446], ["O", 0.4789, 0.7462, 0.8324], ["Nb", 0.7327, 0.5261, 0.4091], ["O", 0.3421, 0.6263, 0.9346], ["O", 0.6706, 0.2295, 0.2743], ["Si", 0.8078, 0.841, 0.0006], ["O", 0.5093, 0.2929, 0.9963], ["O", 0.9563, 0.5398, 0.6244], ["O", 0.9281, 0.7158, 0.2359], ["O", 0.7843, 0.0309, 0.8218], ["Nb", 0.0473, 0.1976, 0.8866], ["O", 0.6545, 0.1688, 0.9116], ["O", 0.293, 0.1524, 0.6923], ["O", 0.3081, 0.1063, 0.2785], ["O", 0.7233, 0.1636, 0.4633], ["O", 0.72, 0.423, 0.3215], ["O", 0.5996, 0.4583, 0.7973], ["O", 0.0681, 0.7904, 0.3835], ["Si", 0.2545, 0.189, 0.5722], ["O", 0.0982, 0.9049, 0.782], ["O", 0.4784, 0.5749, 0.6685], ["O", 0.9399, 0.6482, 0.8071], ["O", 0.5961, 0.8841, 0.3704], ["O", 0.7562, 0.8297, 0.8818], ["O", 0.4895, 0.164, 0.6241]]}, "structure_after_r2scan": {"lattice_angstrom": [[12.351, 0.213, 0.323], [0.213, 12.897, -0.481], [0.323, -0.481, 12.267]], "sites_fractional": [["O", 0.4071, 0.9441, 0.3591], ["O", 0.9363, 0.7768, 0.5394], ["O", 0.8996, 0.2543, 0.2541], ["O", 0.4854, 0.3646, 0.6755], ["Si", 0.5066, 0.1844, 0.9591], ["Si", 0.7074, 0.8482, 0.4348], ["Nb", 0.0225, 0.839, 0.6679], ["Si", 0.7944, 0.1838, 0.2422], ["O", 0.8324, 0.596, 0.0754], ["O", 0.0664, 0.9348, 0.0295], ["O", 0.1365, 0.2078, 0.5686], ["Si", 0.4666, 0.2699, 0.5877], ["O", 0.558, 0.084, 0.3666], ["O", 0.7621, 0.5884, 0.8765], ["O", 0.7016, 0.6197, 0.6775], ["Si", 0.0091, 0.2175, 0.607], ["Nb", 0.5925, 0.6503, 0.5827], ["O", 0.0972, 0.7066, 0.6545], ["O", 0.2863, 0.0231, 0.0332], ["Nb", 0.2819, 0.1631, 0.1297], ["O", 0.4069, 0.4902, 0.8443], ["Nb", 0.7751, 0.1013, 0.9661], ["O", 0.8225, 0.452, 0.7132], ["Si", 0.3685, 0.3377, 0.0642], ["O", 0.8846, 0.1784, 0.9139], ["O", 0.9725, 0.9552, 0.4044], ["Si", 0.3511, 0.7631, 0.9514], ["O", 0.7726, 0.158, 0.1159], ["O", 0.4278, 0.9804, 0.7259], ["O", 0.8287, 0.0769, 0.3013], ["O", 0.4429, 0.152, 0.85], ["O", 0.917, 0.7652, 0.9927], ["O", 0.9968, 0.1844, 0.7308], ["Si", 0.6258, 0.183, 0.4112], ["O", 0.1196, 0.5254, 0.7464], ["O", 0.4537, 0.1221, 0.0596], ["O", 0.0982, 0.341, 0.8273], ["O", 0.6675, 0.7598, 0.5111], ["O", 0.8169, 0.4447, 0.4986], ["Si", 0.5293, 0.9696, 0.316], ["Si", 0.1064, 0.4643, 0.8567], ["Si", 0.4961, 0.4747, 0.7435], ["O", 0.0125, 0.2976, 0.0203], ["O", 0.8341, 0.974, 0.0199], ["O", 0.3882, 0.8292, 0.0605], ["O", 0.356, 0.4617, 0.0572], ["O", 0.6192, 0.5569, 0.4636], ["O", 0.8089, 0.8028, 0.3526], ["Si", 0.3275, 0.5229, 0.9507], ["O", 0.9044, 0.5978, 0.392], ["Si", 0.4129, 0.1072, 0.7303], ["Si", 0.7257, 0.531, 0.7636], ["O", 0.4884, 0.7716, 0.6378], ["O", 0.8767, 0.8736, 0.7231], ["O", 0.7454, 0.8156, 0.1159], ["O", 0.1369, 0.1882, 0.1771], ["O", 0.9663, 0.3343, 0.5943], ["Si", 0.3011, 0.0224, 0.3656], ["Nb", 0.0243, 0.2953, 0.1723], ["O", 0.6522, 0.8692, 0.7303], ["O", 0.1899, 0.9605, 0.3672], ["Si", 0.763, 0.897, 0.792], ["O", 0.7196, 0.6339, 0.2812], ["Nb", 0.8946, 0.6246, 0.9338], ["O", 0.5166, 0.9425, 0.9284], ["O", 0.7601, 0.9467, 0.5018], ["O", 0.9404, 0.1373, 0.5314], ["Si", 0.0364, 0.6044, 0.6939], ["O", 0.0966, 0.9142, 0.5621], ["O", 0.3594, 0.287, 0.1829], ["O", 0.1235, 0.1085, 0.9039], ["Si", 0.091, 0.9057, 0.4268], ["Nb", 0.503, 0.8586, 0.7603], ["O", 0.2765, 0.2604, 0.012], ["O", 0.2523, 0.8317, 0.909], ["Nb", 0.1572, 0.9561, 0.9271], ["O", 0.5449, 0.2691, 0.4785], ["O", 0.5307, 0.9623, 0.182], ["O", 0.3387, 0.2761, 0.5624], ["Si", 0.8956, 0.4416, 0.5974], ["Nb", 0.8475, 0.0532, 0.4482], ["O", 0.0679, 0.4109, 0.2268], ["Nb", 0.8086, 0.7023, 0.1884], ["Nb", 0.9466, 0.7333, 0.3922], ["Nb", 0.443, 0.9653, 0.0578], ["O", 0.3005, 0.0926, 0.479], ["O", 0.2072, 0.4885, 0.9281], ["O", 0.998, 0.5137, 0.9271], ["O", 0.4488, 0.7601, 0.8555], ["Nb", 0.7642, 0.5221, 0.3794], ["O", 0.3262, 0.6468, 0.9792], ["O", 0.6842, 0.2314, 0.3064], ["Si", 0.8145, 0.8512, 0.0094], ["O", 0.4828, 0.3061, 0.9954], ["O", 0.9767, 0.5389, 0.5989], ["O", 0.9492, 0.7174, 0.2236], ["O", 0.7564, 0.0183, 0.831], ["Nb", 0.0331, 0.2186, 0.879], ["O", 0.6351, 0.1615, 0.9464], ["O", 0.2893, 0.133, 0.6954], ["O", 0.3128, 0.0875, 0.2569], ["O", 0.7234, 0.148, 0.4856], ["O", 0.7676, 0.4274, 0.2756], ["O", 0.6161, 0.4731, 0.7914], ["O", 0.092, 0.7835, 0.3817], ["Si", 0.2622, 0.1777, 0.577], ["O", 0.0855, 0.9053, 0.7917], ["O", 0.4916, 0.5673, 0.6614], ["O", 0.9497, 0.6565, 0.7879], ["O", 0.6125, 0.8848, 0.3589], ["O", 0.7523, 0.8274, 0.897], ["O", 0.4912, 0.1593, 0.6412]]}, "run_times": ["r²SCAN and HSE06 on the channel's crystal in our DFT code (8 atoms): 8 s on 16 vCPUs (Intel Xeon).", "melt, quench and vibrations of the glass with PET-MAD, 6 runs (112 atoms): 2,250 to 2,415 s each on 4 vCPUs (AMD EPYC).", "r²SCAN relaxation of the glass in our DFT code, 6 runs (112 atoms): 151 to 645 s each on 16 vCPUs (AMD EPYC, Intel Xeon).", "levels of the glass in our DFT code, once with HSE06 and twice with dielectric-dependent PBE0, 6 runs (112 atoms): 336 to 1,456 s each on 16 vCPUs (AMD EPYC, Intel Xeon).", "melt and quench of the insulator on the channel with PET-MAD, 10 runs (276 atoms): 1,371 to 2,962 s each on 16 vCPUs (AMD EPYC).", "r²SCAN relaxation of the stack in our DFT code, 10 runs (372 atoms): 212 to 426 s each on 16 vCPUs (Intel Xeon)."]}